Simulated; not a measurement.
{"material": "FeAl on CdSe(0001)", "family": "semiconductors under one contact", "design": {"semiconductor": "CdSe", "face": "(0001)", "contact": "FeAl"}, "method": "Our DFT code. The contact is strained by up to 7% to fit the semiconductor's face, in up to eight orientations. For each, the learned potential PET-MAD searches where the two crystals end and how their outer atoms lie. Cells are ranked by its interface energy plus its energy for straining 1 nm of the contact. The lowest four, of those within 0.4 J/m² of the lowest, are relaxed in r²SCAN with PAW at 480 eV. Each alternates semiconductor and contact, with no vacuum and two interfaces, which are searched separately. Unless the face is polar, its barrier is the mean of the two. The electrostatic potential in the semiconductor's middle places the bulk's HSE06 band edges against r²SCAN's Fermi level, and the result is the mean over the cells. A cell's k-mesh is shifted to leave out the zone's centre and its other high-symmetry points, so that r²SCAN's narrow gap holds the Fermi level back less. VASP supplied the edges' small steps from the k-mesh to the true extrema, and the valence edge's rise by spin–orbit coupling.", "check_against_measurements": {"summary": "The calculated electron barriers were compared with 84 published values, for cleanly laid metals and a few silicides on 16 semiconductors, and their difference between two semiconductors under one contact was 0.42 eV off (root mean square), or 0.38 eV without two partly finished cases. Diamond, SiC, GaN and ZnO were then set aside, as their barriers had been 0.6 to 1.2 eV off in separate checks of changing the contact, and on the other eleven it was 0.30 eV off, against 0.58 eV for predicting none, with barriers that were 0.16 eV too low on average, and nearly 0.4 eV on ZnS, ZnTe and CdTe. The difference between two contacts on one III–V crystal was worse than predicting none, and so was that between two nitrides or other such compounds on Si or Ge. On Ge, counting a later comparison, six of the seven contacts that were calculated under 0.35 eV measure 0.49 to 0.60. The ordered alloys, InAs, GaSb, AlSb, AlP, BP, BAs, BeTe, CdSe, the polar faces of CdS, compound contacts on any of these but Si and Ge, hole barriers, interface energies and the effect of changing the face are unchecked.", "properties": {"electron barrier": {"bar": "missed, with an error in a change of 0.42 eV, against a bar of 0.40 and 1.50 for predicting no change, once two partly finished cases are counted", "least_change_taken_as_resolved": "0.45 eV"}}, "failed": {"a barrier's change between two contacts on one III–V crystal": "an error in a change of 0.22 eV, against a bar of 0.40 and 0.17 for predicting no change", "a barrier's change between two nitrides or other such compounds on Si or Ge": "an error in a change of 0.36 eV, against a bar of 0.40 and 0.26 for predicting no change"}}, "no_result": "1 of its 1 cells gave no result, as their electrons didn't reach self-consistency, their distances or energies were impossible, or their runs were lost.", "run_times": ["structure search with the learned potential PET-MAD, 2 runs (88 to 199 atoms): 600 to 1,289 s each on 16 vCPUs (AMD EPYC)."]}